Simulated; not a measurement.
{"formula": "C6H10Cl2N2", "space_group": "C2/c", "property": "Bader charges", "method": {"name": "r²SCAN+rVV10, with Bader's analysis of the density", "program": "our DFT code", "known_error": "In our tests on over 100 crystals, our DFT code's and VASP's mean charges of an element differed by 0.01 e in the median, and by about 0.3 e at most, in perchlorates, where our DFT code's match a calculation with all the electrons."}, "notes": ["Sites are numbered by element in the order of the structure's list, and are given only where an element's atoms differ by 0.05 e or more.", "A Bader charge is not an oxidation state: in a salt it's usually smaller, and in an alloy it also counts how the atoms share the space.", "Our own script averages the atoms' charges, and gives any maximum of the density on a bond between two like atoms of a non-metal or metalloid to those atoms.", "The remaining notes are on the crystal's structure and ground state.", "In a crystal of molecules, the gap in r²SCAN+rVV10 was typically 35 to 45% narrower than by G₀W₀ in our tests."], "values": {"mean_charges_e": {"C": 0.09, "H": 0.33, "N": -1.21, "Cl": -0.74}, "charges_of_unlike_sites_e": {"C1": -0.02, "C2": 0.3, "C3": 0.01, "H1": 0.49, "H2": 0.08, "H3": 0.1, "H4": 0.5, "H5": 0.5}, "mean_basin_volumes_Å3": {"C": 10.9, "H": 4.1, "N": 13.0, "Cl": 34.1}}, "structure": {"cell": {"a": 7.238, "b": 14.364, "c": 7.801, "beta": 95.75}, "sites": [["C", "8f", 0.0887, 0.4085, 0.2235], ["C", "8f", 0.089, 0.4246, 0.7235], ["C", "8f", 0.1785, 0.4921, 0.1973], ["H", "8f", 0.1034, 0.2832, 0.6506], ["H", "8f", 0.1591, 0.344, 0.2004], ["H", "8f", 0.1829, 0.0079, 0.8442], ["H", "8f", 0.2093, 0.1539, 0.382], ["H", "8f", 0.2613, 0.3181, 0.8182], ["N", "8f", 0.1872, 0.3381, 0.7015], ["Cl", "8f", 0.0233, 0.1738, 0.9858]], "relaxed_in": "r²SCAN+rVV10", "starting_structure": "a measured one from the Crystallography Open Database"}, "ground_state": {"method": "r²SCAN+rVV10", "program": "our DFT code", "energy_above_hull_meV_per_atom": 163, "magnetic_order": "none"}, "notes_on_the_results": {"notes": ["The remaining notes are on the crystal's structure and ground state.", "Another structure of this formula, a measured one (COD 7101077) in space group P-1, made of separate Cl and C₆H₁₀N₂ groups whose atoms are bonded differently, lies 16 meV per atom below the crystal."]}, "run_times": {"this_property": ["Our DFT code, r²SCAN+rVV10 single point with Bader charges (40 atoms, 96 k-points): 16 s on 16 vCPUs (Intel Xeon)."]}}